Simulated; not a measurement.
{"formula": "EuCdB5O10", "space_group": "P2_1/c", "property": "effective masses", "method": {"name": "r²SCAN without spin–orbit coupling or phonons, as the bare bands' conductivity masses, averaged over each edge's carriers at 300 K", "program": "The DFT code and BoltzTraP2 26.3.1"}, "notes": ["A carrier's mass is the harmonic mean over directions.", "The distance to the next band is the least at one k-point, among the states within 0.1 eV of the edge.", "A density-of-states mass is that of one band with both spins which would hold as many carriers.", "Spin–orbit coupling on its heavy atoms can change the masses markedly.", "The moments are held in their order, which a real crystal may have lost at 300 K. Another order, even of nearly the same energy, can halve or double a heavy mass.", "Values are capped at 50 mₑ. A heavier mass is only rough, and the interpolation's noise can make it far too light.", "Coordinates of k are in the reciprocal axes of the conventional cell.", "The remaining notes are on the crystal's structure and ground state.", "r²SCAN puts Eu's filled 4f levels too high, which narrows the gap of a compound of divalent Eu or closes it, and its volume can be 5% too small. It also binds trivalent Eu too weakly, by about 0.6 eV for each Eu atom beyond its usual error, in our test against measurement.", "Beside the open 4f shell of trivalent Ce, Eu or Yb, the gap in r²SCAN usually opens at the 4f levels, and was 4 to 8 times too narrow in our tests on five oxides.", "r²SCAN can choose the wrong magnetic order, or give one to a crystal that really has none."], "caution": "Some of these results are doubtful; see the notes after them.", "values": {"electron_mass_mₑ": 28, "electron_masses_by_direction_mₑ": {"along b": 16, "at 3° from c": 28, "at 3° from the normal to the bc plane": "over 50"}, "electron_density_of_states_mass_mₑ": 11, "effective_density_of_conduction_states_at_300_K_per_cm3": 9.6e+20, "conduction_bottom_at": "Γ", "distance_to_the_next_conduction_band_of_its_spin_eV": 0.0, "distance_to_the_conduction_bottom_of_the_other_spin_eV": 3.97, "hole_mass_mₑ": 16, "hole_masses_by_direction_mₑ": {"at 17° from the normal to the ab plane": 13, "along b": 18, "at 17° from a": 19}, "hole_density_of_states_mass_mₑ": 12, "effective_density_of_valence_states_at_300_K_per_cm3": 1e+21, "valence_top_at": "zone-boundary point k = (0.5, 0.5, 0)", "distance_to_the_next_valence_band_of_its_spin_eV": 0.0, "distance_to_the_valence_top_of_the_other_spin_eV": 0.04}, "structure": {"cell": {"a": 8.64, "b": 7.885, "c": 12.693, "beta": 131.22}, "sites": [["Eu", "4e", 0.0409, 0.1786, 0.2378], ["Cd", "4e", 0.4735, 0.5938, 0.8718], ["B", "4e", 0.0783, 0.6752, 0.5956], ["B", "4e", 0.1446, 0.6066, 0.9903], ["B", "4e", 0.2788, 0.0286, 0.0572], ["B", "4e", 0.3329, 0.5738, 0.2491], ["B", "4e", 0.4683, 0.1767, 0.9051], ["O", "4e", 0.0199, 0.7337, 0.9737], ["O", "4e", 0.1002, 0.1114, 0.9249], ["O", "4e", 0.1237, 0.5623, 0.8783], ["O", "4e", 0.1863, 0.7062, 0.2187], ["O", "4e", 0.2215, 0.535, 0.6376], ["O", "4e", 0.2898, 0.5335, 0.1182], ["O", "4e", 0.3059, 0.0813, 0.7977], ["O", "4e", 0.3329, 0.62, 0.5118], ["O", "4e", 0.4114, 0.1683, 0.4192], ["O", "4e", 0.4574, 0.1384, 0.1467]], "relaxed_in": "r²SCAN", "starting_structure": "a measured one from the Crystallography Open Database"}, "ground_state": {"method": "r²SCAN", "program": "dft", "energy_above_hull_meV_per_atom": 0, "magnetic_order": "ferromagnetic", "kind_of_order_is_decided_in_this_method": false}, "notes_on_the_results": {"notes": ["Electrons, whose edge lies at Γ: 15.8 mₑ along b, 27.6 at 3° from c and 140 at 3° from the normal to the bc plane, with a harmonic mean of 28.1. Their density-of-states mass, that of one band with both spins which would hold as many carriers as all their valleys do, is 11.3 mₑ. At the edge's own wavevector, the next band of its spin lies 0.04 eV higher. Among the states within 0.1 eV of the edge, that vertical distance falls to zero. The other spin's edge lies about 3.97 eV higher.", "Two bands of one spin meet at the valence top, to within 5 meV.", "The gap of these bands, 0.50 eV, is well under HSE06's, 2.79, so their edges may be other states than the real ones, or have other shapes.", "A check of the slopes at some points suggests that the interpolation makes the electrons about 10% too heavy.", "The remaining notes are on the crystal's structure and ground state.", "Its Eu has a moment of about 6 μB, which marks it as trivalent, or nearly so. The real trivalent ion has no moment in its ground state, since its orbital moment, which is left out here, cancels its spin. r²SCAN also puts its one empty majority-spin 4f level at or just above the Fermi level, which closes any real gap or makes it far too narrow.", "The magnetic order is undecided, since the lowest states are too close to rank with confidence."], "on_the_method": {"known_error": "We have no test on magnets or on bands as narrow as its electrons' and holes', whose masses depend strongly on the functional, and whose real carriers often hop as small polarons."}}, "run_times": {"this_property": ["r²SCAN single point with band energies, 9 runs (68 atoms, 64 k-points, spin-polarised): from 65 s (bands at 24 k-points) to 4.3 min (bands at 160 k-points) on 16 vCPUs (AMD EPYC), summing to 24 min.", "BoltzTraP2, band interpolation and Boltzmann transport (68 atoms, 34 bands, 236 irreducible k-points): 10 s on 4 vCPUs (AMD EPYC).", "Together these used 6.4 vCPU-hours."]}}